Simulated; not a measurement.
{"formula": "RbAuGeSe3", "space_group": "C2/m", "property": "band gap", "method": {"name": "HSE06, without phonons or spin–orbit coupling, but for the values that name the coupling", "program": "dft", "known_error": "In our tests on 150 semiconductors to which it gave 1 to 4 eV, HSE06 missed the measured gap by 0.3 eV on average, and was up to about 1 eV too narrow in ionic ones."}, "notes": ["HSE06's band edges were sought on its k-mesh, at points where the ground state's bands lie at or near their edges, and where its own levels pointed to a narrower gap. So a place that symmetry doesn't fix is usually taken from those bands, and is only rough.", "The change that spin–orbit coupling makes to the gap is from HSE06 made self-consistent with it.", "Coordinates of k are in the reciprocal axes of the conventional cell."], "structure": {"cell": {"a": 13.469, "b": 7.494, "c": 7.622, "beta": 108.54}, "sites": [["Rb", "4i", 0.1471, 0, 0.7394], ["Au", "4g", 0, 0.2184, 0], ["Ge", "4i", 0.4236, 0, 0.6193], ["Se", "4i", 0.3892, 0, 0.2887], ["Se", "8j", 0.1372, 0.2311, 0.2955]], "relaxed_in": "r²SCAN+rVV10", "starting_structure": "a calculated one from the Alexandria database"}, "values": {"band_gap_eV": 1.69, "gap_type": "indirect", "valence_top_at": "near k = (0.07, 0, 0.07)", "conduction_bottom_at": "zone-boundary point k = (0, 0, 0.5)", "least_direct_gap_eV": 1.82, "least_direct_gap_at": "near k = (0.07, 0, 0.07)", "band_gap_with_spin_orbit_eV": 1.67, "least_direct_gap_with_spin_orbit_eV": 1.79}, "ground_state": {"method": "r²SCAN+rVV10", "program": "dft", "energy_above_hull_meV_per_atom": 14, "band_gap_eV": 1.11, "band_gap_with_spin_orbit_eV": 1.09, "magnetic_order": "none"}, "run_times": {"this_property": ["HSE06 single point with band energies, 2 runs (12 atoms): 19 s (12 k-points, bands at 2 k-points) and 45 s (48 k-points, bands at 4 k-points) on 16 vCPUs.", "HSE06+SOC single point with band energies (12 atoms, 12 k-points, bands at 2 k-points): 74 s on 32 vCPUs (AMD EPYC).", "Together these used 57 vCPU-minutes."]}}